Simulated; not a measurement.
{"formula": "InGa7O12", "space_group": "P-1", "property": "Seebeck coefficient against doping and temperature", "of": {"carriers": "electrons"}, "method": {"name": "Boltzmann equation at a constant relaxation time, on HSE06's bands with spin–orbit coupling, as our own script fitted them to its levels and r²SCAN's", "program": "The DFT code and BoltzTraP2 26.3.1"}, "notes": ["BoltzTraP2 interpolated the bands from 311 k-points that symmetry leaves distinct, and misses further points near the edges by about 3 meV.", "Each mass is that of one parabolic band with as many electrons and the same conductivity or Seebeck coefficient.", "The values without an axis are for grains of all orientations side by side. In so low a symmetry the axes are the conductivity's principal ones, which are found anew at each doping and temperature.", "While one sign of carrier conducts, the coefficient depends on how the relaxation time changes with energy, and not on its length. The second set of values has scattering in proportion to the density of states, which in doped crystals missed measurements by more, nearly always falling short, and sometimes had the wrong sign.", "The highest power factor is sought among the dopings of 10¹⁷ to 10²¹ per cm³ that give the coefficient the carriers' own sign, and leave the Fermi level within 0.5 eV of the gap.", "Doping only moves the Fermi level in the static crystal's bands, which is crude at 10²¹ per cm³. Phonon drag and polarons are left out, and whether the crystal can be so doped or so heated isn't calculated.", "The remaining notes are on the crystal's structure and ground state.", "The gap in r²SCAN is typically 20 to 30% too narrow, by our tests."], "caution": "Some of these results are doubtful; see the notes after them.", "structure": {"cell": {"a": 7.648, "b": 7.747, "c": 8.508, "alpha": 72.23, "beta": 75.52, "gamma": 67.08}, "sites": [["In", "2i", 0.0227, 0.2895, 0.2882], ["Ga", "2i", 0.0923, 0.0959, 0.7071], ["Ga", "2i", 0.1645, 0.6662, 0.0469], ["Ga", "2i", 0.2274, 0.4593, 0.4589], ["Ga", "2i", 0.2801, 0.0402, 0.0355], ["Ga", "2i", 0.3498, 0.8414, 0.4509], ["Ga", "2i", 0.4175, 0.4071, 0.7948], ["Ga", "2i", 0.4774, 0.2107, 0.2099], ["O", "2i", 0.0352, 0.3173, 0.536], ["O", "2i", 0.0561, 0.2724, 0.0384], ["O", "2i", 0.1259, 0.8711, 0.1334], ["O", "2i", 0.1369, 0.8988, 0.6093], ["O", "2i", 0.2163, 0.4606, 0.6877], ["O", "2i", 0.2259, 0.4456, 0.2201], ["O", "2i", 0.3023, 0.0197, 0.8104], ["O", "2i", 0.3021, 0.0537, 0.2687], ["O", "2i", 0.3708, 0.6182, 0.8786], ["O", "2i", 0.3724, 0.6361, 0.3702], ["O", "2i", 0.4452, 0.2248, 0.4411], ["O", "2i", 0.4649, 0.1912, 0.973]], "relaxed_in": "r²SCAN", "starting_structure": "an ordered model of a disordered alloy, made by putting other elements into a structure from the Materials Project or the Crystallography Open Database and relaxing it with the learned potential PET-OMat"}, "values": {"net_doping_per_cm3": [1e+18, 1e+19, 1e+20, 1e+21], "seebeck_coefficient_microvolt_per_K": {"300 K": [-324, -143, -39, null], "600 K": [-413, -222, -75, null], "900 K": [-467, -273, -107, null]}, "seebeck_coefficient_with_scattering_by_density_of_states_microvolt_per_K": {"300 K": [-276, -106, -22, null], "600 K": [-364, -177, -46, null], "900 K": [-416, -224, -69, null]}, "seebeck_coefficient_by_axis_microvolt_per_K": {"best conducting": {"300 K": [-323, -143, -39, null], "600 K": [-413, -222, -75, null], "900 K": [-467, -273, -107, null]}, "second": {"300 K": [-324, -144, -39, null], "600 K": [-414, -222, -76, null], "900 K": [-468, -273, -108, null]}, "third": {"300 K": [-324, -143, -39, null], "600 K": [-413, -222, -75, null], "900 K": [-467, -273, -107, null]}}, "conductivity_over_relaxation_time_1e18_per_ohm_m_s": {"300 K": [0.1, 1.0, 9.4, null], "600 K": [0.1, 1.0, 9.3, null], "900 K": [0.098, 0.97, 9.1, null]}, "conductivity_over_relaxation_time_by_axis_1e18_per_ohm_m_s": {"best conducting": {"300 K": [0.11, 1.0, 9.5, null], "600 K": [0.1, 1.0, 9.4, null], "900 K": [0.099, 0.98, 9.2, null]}, "second": {"300 K": [0.1, 1.0, 9.4, null], "600 K": [0.1, 1.0, 9.3, null], "900 K": [0.098, 0.97, 9.2, null]}, "third": {"300 K": [0.1, 1.0, 9.2, null], "600 K": [0.099, 0.98, 9.1, null], "900 K": [0.096, 0.95, 8.9, null]}}, "fermi_level_above_the_conduction_band_bottom_eV": {"300 K": [-0.03, 0.05, 0.28, null], "600 K": [-0.12, 0.02, 0.27, null], "900 K": [-0.23, -0.04, 0.25, null]}, "conductivity_mass_in_electron_masses": {"300 K": [0.27, 0.27, 0.3, null], "600 K": [0.28, 0.28, 0.3, null], "900 K": [0.29, 0.29, 0.31, null]}, "seebeck_mass_in_electron_masses": {"300 K": [0.26, 0.27, 0.28, null], "600 K": [0.27, 0.27, 0.28, null], "900 K": [0.27, 0.27, 0.28, null]}, "highest_power_factor_over_relaxation_time_1e10_W_per_m_K2_s": {"300 K": 2.1, "600 K": 5.9, "900 K": 11}, "doping_at_that_power_factor_per_cm3": {"300 K": 1e+19, "600 K": 4e+19, "900 K": 6e+19}, "seebeck_coefficient_at_that_power_factor_microvolt_per_K": {"300 K": -130, "600 K": -131, "900 K": -135}, "gap_of_these_bands_eV": 3.93}, "ground_state": {"method": "r²SCAN", "program": "dft", "energy_above_hull_meV_per_atom": 7, "magnetic_order": "none"}, "notes_on_the_results": {"notes": ["The bands are r²SCAN's, corrected by a fit to HSE06's own levels at 49 k-points. Near the edges the fit misses a point that is left out of it by about 8 meV, on average.", "The bands have a gap of 3.93 eV, against a gap of 2.79 eV in r²SCAN with spin–orbit coupling.", "Within 0.3 eV of their bottom, the conduction bands have minima at Γ (one valley). Near the valence band's top the fit misses one of HSE06's own levels by 26 meV.", "A null Seebeck coefficient at one doping is where the Fermi level would lie over 0.5 eV beyond the gap, which wasn't calculated."], "on_the_method": {"known_error": "In our only tests with gaps over 1 eV in r²SCAN, on three oxides and TiCoSb, whose gaps reach 2.2 eV, it fell short of all 14 measured coefficients, typically by a third."}}, "run_times": {"this_property": ["r²SCAN+SOC single point with band energies, 12 runs (40 atoms, 3×3×3 k-mesh): from 42 s (bands at 10 k-points) to 95 s (bands at 39 k-points) on 16 vCPUs, summing to 14 min.", "Gaussian-process model of a hybrid's correction to the bands, 4 runs: 2 to 4 s each on 4 vCPUs (AMD EPYC), summing to 13 s.", "HSE06+SOC single point with band energies, 7 runs (40 atoms, 12 k-points, bands at 6 k-points, light settings): 3.2 to 19 min each on 32 vCPUs, summing to 42 min.", "BoltzTraP2, band interpolation and Boltzmann transport (40 atoms, 23 bands, 311 irreducible k-points): 13 s on 4 vCPUs (AMD EPYC).", "BoltzTraP2, band interpolation and search for valleys (40 atoms, 23 bands, 311 irreducible k-points): 5 s on 4 vCPUs (AMD EPYC).", "Together these used 26 vCPU-hours."]}}